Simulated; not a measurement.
{"formula": "BaCaZnAs2", "space_group": "Cmc2_1", "property": "spin–orbit splittings at the band edges", "method": {"name": "r²SCAN with spin–orbit coupling", "program": "dft", "known_error": "In our tests on 11 semiconductors with no atom heavier than tellurium, r²SCAN's split-off energies were typically 5% under the measured ones (in Carrier and Wei, arXiv:cond-mat/0403409), while its gaps are usually too narrow, and its spin splittings have had only one test against measurement (Sakano et al., arXiv:1205.3005)."}, "notes": ["The bands, and so the gap, were made self-consistent with spin–orbit coupling, with no atom moved.", "Coordinates of k are in the reciprocal axes of the conventional cell."], "caution": "The crystal's structure or ground state is in some doubt; see the notes after the results.", "structure": {"cell": {"a": 4.327, "b": 17.239, "c": 7.05}, "sites": [["Ba", "4a", 0, 0.2016, 0], ["Ca", "4a", 0, 0.023, 0.2969], ["Zn", "4a", 0, 0.4111, 0.1373], ["As", "4a", 0, 0.1578, 0.5457], ["As", "4a", 0, 0.4442, 0.5086]], "relaxed_in": "r²SCAN+rVV10", "starting_structure": "a guess, made by putting other elements into another crystal's structure, and relaxing or resizing it with learned potentials"}, "values": {"r²SCAN_gap_without_the_coupling_eV": 0.81, "r²SCAN_gap_with_the_coupling_eV": 0.74, "valence_top_at": "near k = (0.01, 0.01, 0)", "conduction_bottom_at": "zone-boundary point k = (0, 1, 0)", "valence_split_off_energy_eV": 0.26, "valence_spin_splitting_meV": 8, "valence_spin_splitting_coefficient_α_eV_Å": 0.38, "conduction_spin_splitting_meV": 0, "conduction_spin_splitting_coefficient_α_eV_Å": 0.05}, "ground_state": {"method": "r²SCAN+rVV10", "program": "dft", "energy_above_hull_meV_per_atom": 0, "magnetic_order": "none"}, "notes_on_the_results": {"notes": ["Without the coupling, the valence edge at Γ has three levels within 230 meV. With it, the second pair of levels there lies 96 meV lower than the first, and the third 374 meV lower. That fits one threefold level which the crystal field has split, with a split-off energy of 259 meV, though the levels' orbitals weren't examined.", "Without the coupling, the conduction edge isn't a threefold level that lies clear of the other bands, so it gets no split-off energy.", "Spins at the valence edge: the band's two branches lie 7.6 meV apart. The edge lies 0.010 Å⁻¹ from Γ, where time reversal makes them meet, and 2.2 meV higher than the band there. Near Γ they part by 2αk, with a linear coefficient α of 0.38 eV Å along [1 0 0], 0.07 along [0 1 0], and next to nothing at right angles to both. The spins keep mostly to one axis, along [0 1 0]. Their component along it makes up 100% of their squared length, with each direction of k weighted by its splitting squared. Rashba's pattern makes up 46% of the spins' squared length, with the same weights.", "Spins at the conduction edge: the band's two branches lie within 1 meV of each other. Near the zone-boundary point k = (0, 1, 0) they part by 2αk, with a linear coefficient α of 0.05 eV Å along [1 0 0] and next to nothing across it. The spins keep mostly to one axis, along [0 1 0]. Their component along it makes up 100% of their squared length, with each direction of k weighted by its splitting squared. Rashba's pattern makes up 50% of the spins' squared length, with the same weights.", "The remaining notes are on the crystal's structure and ground state.", "At its size, the gap in r²SCAN+rVV10 is typically 20 to 40% too narrow, by our tests, and can be under half the real one."]}, "run_times": {"this_property": ["r²SCAN single point, 2 runs (10 atoms): 16 s (40 k-points) and 30 s (162 k-points) on 4 vCPUs (AMD EPYC).", "r²SCAN single point with band energies (10 atoms, 120 k-points, bands at 99 k-points): 16 s on 16 vCPUs (AMD EPYC).", "r²SCAN single point with band energies (10 atoms, 120 k-points, bands at 8 k-points): 18 s on 4 vCPUs (AMD EPYC).", "r²SCAN+SOC single point with band energies (10 atoms, 60 k-points, with a search for the band edges over many further k-points): 49 s on 16 vCPUs (AMD EPYC).", "Together these used 22 vCPU-minutes."]}}